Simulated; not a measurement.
{"formula": "Sc5As2S", "space_group": "Pnma", "property": "relaxed structure and formation energy", "method": {"name": "r²SCAN", "program": "dft", "known_error": "On compounds other than oxides and halides in our tests, it missed measured formation enthalpies by 0.06 eV per atom and volumes by 1.6% on average. Its competing phases and elements may have used any of our builds. Put on one zero, their energies agreed within 0.13 meV per atom in nine of ten, but about one magnetic run in fifty ended in another state."}, "notes": ["A learned potential took the relaxation's first steps, and DFT finished it. No distortion of lower symmetry was looked for, except any that an order of spins or orbitals brings, so the crystal may be unstable against one.", "The hull is built from a list of measured and predicted phases of these elements, in the same method. Most of those were relaxed by a learned potential and then loosely by DFT, which in a few left the potential's cell as it was.", "In our tests the cohesive energies of 22 transition metals missed by 0.4 eV per atom on average, and a compound carries its elements' errors in proportion.", "The states at the Fermi level are averaged over about 0.1 eV.", "A label such as Sc1 counts that element's sites, in the structure's order.", "The formation energy is relative to hcp Sc (ferromagnetic in r²SCAN, unlike the real metal; the moments lower that metal by about 40 meV per Sc atom), black As (not its usual form) and orthorhombic S₈.", "Our list of phases has no other structure of this formula, so none was compared."], "values": {"formation_energy_eV_per_atom": -1.353, "energy_above_hull_meV_per_atom": 8, "cohesive_energy_eV_per_atom": 4.96, "band_gap_eV": 0.0, "states_at_fermi_level_per_eV_per_atom": 0.62, "unenhanced_sommerfeld_coefficient_mJ_per_K2_per_mol_of_atoms": 1.47, "density_g_per_cm3": 4.46, "volume_Å3_per_atom": 18.93, "magnetic_order": "none", "dimensions_of_bonding": 3, "is_polar": false, "nearest_neighbours_Å": {"Sc–S": 2.47, "Sc–As": 2.77}, "neighbours": {"Sc1": "4 As at 2.77 Å, 1 S at 2.86 Å and 8 Sc at 3.00 to 3.55 Å", "Sc2": "1 S at 2.47 Å, 4 As (2 at 2.78 and 2 at 2.88 Å) and 7 Sc at 3.21 to 3.60 Å", "Sc3": "1 S at 2.53 Å, 4 As (2 at 2.84 and 2 at 2.86 Å) and 9 Sc at 3.17 to 3.62 Å", "Sc4": "2 S at 2.58 and 2.60 Å (104° apart), 3 As (1 at 2.91, 1 at 2.97 and 1 at 3.11 Å) and 9 Sc at 3.00 to 3.62 Å", "As": "9 Sc at 2.77 to 3.11 Å", "S": "7 Sc at 2.47 to 2.86 Å"}, "lowest_mixture_of_other_formulas": [{"formula": "Sc7As3", "space_group": "I4/mcm", "share_of_atoms": 0.417, "formation_energy_eV_per_atom": -0.996, "structure_is_from": "the Materials Project"}, {"formula": "Sc5As3", "space_group": "Pnma", "share_of_atoms": 0.333, "formation_energy_eV_per_atom": -1.244, "structure_is_from": "the Materials Project"}, {"formula": "ScS", "space_group": "P6_3/mmc", "share_of_atoms": 0.25, "formation_energy_eV_per_atom": -2.123, "structure_is_by_analogy": true}], "energy_above_that_mixture_meV_per_atom": 8}, "structure": {"cell": {"a": 10.718, "b": 7.924, "c": 7.133}, "sites": [["Sc", "4c", 0.0006, 0.25, 0.0302], ["Sc", "4c", 0.212, 0.25, 0.3503], ["Sc", "4c", 0.2962, 0.25, 0.8621], ["Sc", "8d", 0.0688, 0.0472, 0.6899], ["As", "8d", 0.1725, 0.5077, 0.0719], ["S", "4c", 0.4878, 0.25, 0.0693]], "relaxed_in": "r²SCAN", "before_relaxation": {"source": "a calculated one from the Alexandria database", "space_group": "Pnma", "cell": {"a": 10.732, "b": 7.97, "c": 7.132}, "sites": [["Sc", "4c", 0.0005, 0.25, 0.0315], ["Sc", "4c", 0.2128, 0.25, 0.3489], ["Sc", "4c", 0.2957, 0.25, 0.8637], ["Sc", "8d", 0.0687, 0.0466, 0.6904], ["As", "8d", 0.1726, 0.5083, 0.0729], ["S", "4c", 0.4882, 0.25, 0.0695]]}}, "notes_on_the_results": {"notes": ["Through its 3 to 4 As and 1 to 2 S, each Sc shares faces with 0 to 3 Sc, edges with 7 to 12 Sc, and corners with 13 to 15 Sc (Sc–S/As–Sc 76 to 158°).", "No lower state came from starting with parallel or opposed spins. The first, coarse run had moments, which died in the relaxation."]}, "run_times": {"relaxation_and_ground_state": ["The learned potential PET-MAD, first guess at the structure, which DFT may not use (32 atoms): 14 s on 4 vCPUs (AMD EPYC).", "r²SCAN single point, 12 runs: from 11 s (32 atoms, 72 k-points, light settings) to 1.8 min (64 atoms, 32 k-points, spin-polarised, light settings) on 16 vCPUs (AMD EPYC), summing to 8.4 min.", "r²SCAN relaxation, 2 runs (32 atoms, 72 k-points, spin-polarised, 6 steps): 84 s to 1.8 min each on 16 vCPUs (AMD EPYC).", "r²SCAN single point with band energies (32 atoms, 72 k-points, bands at 102 k-points): 66 s on 16 vCPUs (AMD EPYC).", "Together these used 3.4 vCPU-hours."]}}